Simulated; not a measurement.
{"formula": "OsO4", "space_group": "C2/c", "property": "relaxed structure and ground state", "method": {"name": "PBE0", "program": "dft", "in_general": "The crystal is relaxed with density functional theory in a plane-wave PAW code, using PBE0, a hybrid functional with a quarter of exact exchange, with spin. DFT starts from a learned potential's guess (PET-MAD or PET-OMat) where that lies near the starting structure, and from the starting structure too where the guess goes far. A few collinear magnetic orders are tried wherever a moment survives, and the relaxation keeps the starting symmetry unless such an order lowers it. All this is at 0 K, for perfectly ordered crystals, without zero-point energy, spin–orbit coupling, a Hubbard U or long-range dispersion forces. Here r²SCAN relaxes each crystal first and searches its magnetic orders. PBE0 then relaxes it again on a coarser k-mesh, and its energy is corrected to the usual mesh by the change that r²SCAN shows between the two. In HSE06, where we tested it, that leaves an error of about 2 meV per atom in an insulator, and up to 20 in a metal. Where both functionals give a crystal no moments and a gap of over 0.15 eV, and r²SCAN shows that the coarser mesh displaces its structure, that is corrected in the same way.", "caveats": ["An early structure has it in C2. This is the later one, in C2/c."]}, "caution": "Some of these results are doubtful; see the notes after them.", "structure": {"cell": {"a": 9.984, "b": 4.951, "c": 9.254, "beta": 116.35}, "sites": [["Os", "4e", 0, 0.2494, 0.25], ["O", "8f", 0.1062, 0.0525, 0.4082], ["O", "8f", 0.1109, 0.4464, 0.2004]], "relaxed_in": "PBE0", "starting_structure": "a calculated one from the Materials Project", "before_relaxation": {"space_group": "C2/c", "cell": {"a": 9.322, "b": 4.436, "c": 8.466, "beta": 116.43}, "sites": [["Os", "4e", 0, 0.2467, 0.25], ["O", "8f", 0.1172, 0.0232, 0.4252], ["O", "8f", 0.1192, 0.47, 0.1927]]}}, "values": {"volume_Å3_per_atom": 20.5, "density_g_per_cm3": 4.12, "formation_energy_eV_per_atom": -0.806, "band_gap_eV": 5.94, "least_direct_gap_eV": 5.98, "magnetic_order": "none"}, "notes_on_the_results": {"notes": ["Relaxed OsO₄: space group C2/c, 10 atoms in the primitive cell, 20.50 Å³ per atom, 4.12 g/cm³", "Neighbours: Os has 4 O at 1.69 Å [OsO₄ tetrahedron]. O1 has 1 Os at 1.69 Å. O2 has 1 Os at 1.69 Å.", "The strongest bonds, judged by their lengths, form separate OsO₄ groups, and the shortest contact between those is O–O at 3.26 Å.", "Formation energy: −0.806 eV per atom, from hcp Os (space group P6_3/mmc) and O₂ molecules.", "Magnetism: no moments.", "r²SCAN had relaxed the crystal to 16.14 Å³ per atom.", "Band gap (PBE0): 5.94 eV, indirect, from the zone-boundary point k = (0.5, 0.5, −0.5) to the zone-boundary point k = (1, 0, 0). The least direct gap is 5.98 eV, at the zone-boundary point k = (1, 0, 0). On this structure r²SCAN's gap is 4.13 eV, and its least direct gap is 4.16 eV. Here k is in the reciprocal axes of the conventional cell."], "on_the_method": {"caveats": ["Its layers, chains or molecules are all but unbound in this functional, so its volume probably depends on where the relaxation stopped."]}}, "run_times": {"this_calculation": ["r²SCAN single point, 3 runs (10 atoms): from 4 s (25 k-points) to 9 s (192 k-points) on 4 vCPUs (Intel Xeon), summing to 21 s.", "r²SCAN relaxation (10 atoms, 64 k-points, 8 steps): 22 s on 4 vCPUs (Intel Xeon).", "r²SCAN relaxation (10 atoms, 240 k-points, 2 steps): 6 s on 16 vCPUs (AMD EPYC).", "PBE0 relaxation, 2 runs (10 atoms, 25 k-points): 18 s (2 steps) and 40 s (10 steps) on 16 vCPUs.", "r²SCAN single point with band energies (10 atoms, 60 k-points, bands at 102 k-points): 5 s on 16 vCPUs (Intel Xeon).", "r²SCAN single point with band energies (10 atoms, 60 k-points, bands at 13 k-points): 5 s on 4 vCPUs (Intel Xeon).", "PBE0 single point with band energies (10 atoms, 30 k-points, bands at 3 k-points): 7 s on 16 vCPUs (AMD EPYC).", "Together these used 23 vCPU-minutes."]}}